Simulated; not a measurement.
{"series": "Capture at the levels of Os_Si in β-Si₃N₄", "what_changes": "the charge", "about": "These values are gathered from the members' own records, and the series may have further members that aren't given here. A pair of members is compared in the methods that have both. The methods disagree on it if two put it in opposite orders, each by more than any stated margin, and it's otherwise too close to tell if one is within that margin. Signs are counted likewise. A percentage is null where the mean size is within the margin. Agreement between methods doesn't show that they're right.", "quantities": [{"quantity": "the level above the valence band, in eV", "methods_and_checks": ["DFT, in supercells of 120 to 224 sites, with the screened hybrid HSE06, r²SCAN with 1/ε∞ of exact exchange (DD-r²SCAN), the middle-range hybrid HISS and plain r²SCAN. Each has its own band edges and its own curves, along the line between the two charges' minima. A small v is a vacancy. HSE06's levels passed their lab check, missing 55 measured ones, mostly in Si, Ge and GaN, by 0.13 eV on average (10% of the gap), while HISS's and r²SCAN's failed it. HSE06's differences within a host missed by 0.14 eV, nearly their own mean size, its only three in oxides were about 0.4 eV too shallow, and no gate oxide or silicon nitride was checked."], "members": [{"member": "(+2/+1)", "note": "Its own record has further notes. It's outside the gap in r²SCAN.", "HSE06": 0.17, "DD-r²SCAN": 0.64, "HISS": 0.4, "r²SCAN": -0.18}, {"member": "(+1/0)", "HSE06": 1.51, "DD-r²SCAN": 2.02, "HISS": 1.84, "r²SCAN": 1.08}, {"member": "(0/-1)", "HSE06": 3.43, "DD-r²SCAN": 3.93, "HISS": 3.88, "r²SCAN": 2.9}, {"member": "(-2/-3)", "note": "-2 is never the stable charge. Its own record has further notes.", "HSE06": 4.1, "DD-r²SCAN": 4.63, "HISS": 4.67, "r²SCAN": 3.48}, {"member": "(-3/-4)", "note": "-4 is never the stable charge. Its own record has further notes.", "HSE06": 4.8, "DD-r²SCAN": 5.26, "r²SCAN": 4.14}, {"member": "(-5/-6)", "note": "Its own record has further notes.", "HSE06": 5.41, "DD-r²SCAN": 6.04, "HISS": 6.07, "r²SCAN": 4.79}], "agreement": {"margin": 0.03, "all methods": {"on_each_member's_sign": {"agree": 5}, "on_each_pair's_order": {"agree": 15, "disagree": 0}}, "DD-r²SCAN against HSE06": {"on_each_member's_sign": {"agree": 6, "disagree": 0}, "on_each_pair's_order": {"agree": 15, "disagree": 0}, "mean_difference": 0.517, "mean_absolute_difference_as_percent_of_the_mean_size": 16.0, "mean_absolute_difference_in_changes_between_members_as_percent_of_their_mean_size": 2.8}, "r²SCAN against HSE06": {"on_each_member's_sign": {"agree": 5}, "on_each_pair's_order": {"agree": 15, "disagree": 0}, "mean_difference": -0.535, "mean_absolute_difference_as_percent_of_the_mean_size": 16.5, "mean_absolute_difference_in_changes_between_members_as_percent_of_their_mean_size": 6.0}, "HISS against HSE06": {"on_each_member's_sign": {"agree": 5, "disagree": 0}, "on_each_pair's_order": {"agree": 10, "disagree": 0}, "mean_difference": 0.448, "mean_absolute_difference_as_percent_of_the_mean_size": 15.3, "mean_absolute_difference_in_changes_between_members_as_percent_of_their_mean_size": 8.4}}}, {"quantity": "the mean of the two charges' relaxation energies, in eV", "methods_and_checks": ["DFT, in supercells of 120 to 224 sites, with the screened hybrid HSE06, r²SCAN with 1/ε∞ of exact exchange (DD-r²SCAN), the middle-range hybrid HISS and plain r²SCAN. Each has its own band edges and its own curves, along the line between the two charges' minima. A small v is a vacancy. These missed their lab check: 20 in HSE06, mostly in GaN, were too large by 0.17 eV on average (53% of their mean), as an offset and not a factor, though changes within a host were good to 28%."], "members": [{"member": "(+2/+1)", "note": "Its own record has further notes. r²SCAN's rests on an extended curve.", "HSE06": 0.54, "DD-r²SCAN": 0.58, "HISS": 0.61, "r²SCAN": 0.48}, {"member": "(+1/0)", "HSE06": 0.68, "DD-r²SCAN": 0.7, "HISS": 0.73, "r²SCAN": 0.64}, {"member": "(0/-1)", "HSE06": 0.82, "DD-r²SCAN": 0.85, "HISS": 0.87, "r²SCAN": 0.78}, {"member": "(-2/-3)", "note": "-2 is never the stable charge. Its own record has further notes.", "DD-r²SCAN": 1.12, "HISS": 1.16, "r²SCAN": 1.01}, {"member": "(-3/-4)", "note": "-4 is never the stable charge. Its own record has further notes.", "r²SCAN": 0.94}, {"member": "(-5/-6)", "note": "Its own record has further notes.", "HSE06": 0.65, "DD-r²SCAN": 0.66, "HISS": 0.67, "r²SCAN": 0.63}]}, {"quantity": "the classical barrier to capturing an electron, in eV, where the level is in the gap and the curves give one under 2.5", "methods_and_checks": ["DFT, in supercells of 120 to 224 sites, with the screened hybrid HSE06, r²SCAN with 1/ε∞ of exact exchange (DD-r²SCAN), the middle-range hybrid HISS and plain r²SCAN. Each has its own band edges and its own curves, along the line between the two charges' minima. A small v is a vacancy. These missed their lab check: half of 16 in HSE06 were 0.12 to 2.3 eV where the measured activation energy is under 0.09, so a high one doesn't show that the real capture is slow."], "members": [{"member": "(+2/+1)", "note": "Its own record has further notes. HSE06's is over 2.5."}, {"member": "(+1/0)", "note": "HSE06's is over 2.5."}, {"member": "(0/-1)", "note": "HSE06's, DD-r²SCAN's, HISS's and r²SCAN's rest on an extended curve."}, {"member": "(-2/-3)", "note": "-2 is never the stable charge. Its own record has further notes. DD-r²SCAN's and HISS's rest on an extended curve."}, {"member": "(-3/-4)", "note": "-4 is never the stable charge. Its own record has further notes.", "HSE06": 0.0, "DD-r²SCAN": 0.08, "r²SCAN": 0.01}, {"member": "(-5/-6)", "note": "Its own record has further notes.", "HSE06": 0.03, "DD-r²SCAN": 0.02, "HISS": 0.01, "r²SCAN": 0.08}]}, {"quantity": "the classical barrier to capturing a hole, in eV, where the level is in the gap and the curves give one under 2.5", "methods_and_checks": ["DFT, in supercells of 120 to 224 sites, with the screened hybrid HSE06, r²SCAN with 1/ε∞ of exact exchange (DD-r²SCAN), the middle-range hybrid HISS and plain r²SCAN. Each has its own band edges and its own curves, along the line between the two charges' minima. A small v is a vacancy. These missed their lab check: half of 16 in HSE06 were 0.12 to 2.3 eV where the measured activation energy is under 0.09, so a high one doesn't show that the real capture is slow."], "members": [{"member": "(+2/+1)", "note": "Its own record has further notes.", "HSE06": 0.06, "DD-r²SCAN": 0.0, "HISS": 0.02}, {"member": "(+1/0)", "note": "HSE06's, DD-r²SCAN's and HISS's rest on an extended curve.", "r²SCAN": 0.09}, {"member": "(0/-1)"}, {"member": "(-2/-3)", "note": "-2 is never the stable charge. Its own record has further notes. HSE06's is over 2.5."}, {"member": "(-3/-4)", "note": "-4 is never the stable charge. Its own record has further notes. HSE06's is over 2.5."}, {"member": "(-5/-6)", "note": "Its own record has further notes. HSE06's is over 2.5."}]}]}